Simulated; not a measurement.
{"formula": "Ba2BiFeO6", "space_group": "Fm-3m", "property": "electronic permittivity and Born charges", "method": {"name": "HSE06 perturbation theory, with the ions held, on the structure from r²SCAN+U (U = 2.5 eV on Fe), in its magnetic order and averaged over that order's domains", "program": "dft", "known_error": "In our tests of HSE06 on 15 magnetic insulators, beside four in which it gave no value or didn't finish, the electronic permittivity was typically 6% from the measured one, and no crystal's mean error was much over 10%, except in two compounds of Eu, whose values were 20 and 51% too high."}, "notes": ["The indices and the reflectance, at normal incidence, hold well below the gap and above the vibrations, and the polarisability is by Clausius and Mossotti's relation.", "Tensors have x along a and y in the plane of a and b, and a Born tensor is that of the atom at its site's listed position, with a row for each direction of the field.", "The structure's stability wasn't tested in HSE06.", "The values leave out spin–orbit coupling.", "The remaining notes are on the crystal's structure and ground state.", "In our tests on oxides, the gap in r²SCAN with a U missed measured ones by 0.5 eV on average, and was about as often too wide as too narrow.", "r²SCAN+U can choose the wrong magnetic order, or give one to a crystal that really has none."], "caution": "Some of these results are doubtful; see the notes after them.", "values": {"electronic_permittivity": 5.7, "refractive_index": 2.39, "principal_refractive_indices": [2.387, 2.387, 2.387], "birefringence": 0.0, "reflectance_below_the_gap": 0.168, "electronic_polarisability_Å3_per_formula_unit": 20.6, "electronic_permittivity_tensor": [[5.7, 0, 0], [0, 5.7, 0], [0, 0, 5.7]], "born_charges_e": [{"site": "Ba", "mean": 2.76}, {"site": "Bi", "mean": 5.32}, {"site": "Fe", "mean": 4.9}, {"site": "O", "mean": -2.62, "tensor": [[-3.98, 0, 0], [0, -1.94, 0], [0, 0, -1.94]]}]}, "structure": {"cell": {"a": 8.266}, "sites": [["Ba", "8c", 0.25, 0.25, 0.25], ["Bi", "4a", 0, 0, 0], ["Fe", "4b", 0.5, 0.5, 0.5], ["O", "24e", 0.2554, 0, 0]], "relaxed_in": "r²SCAN+U (U = 2.5 eV on Fe)", "starting_structure": "a calculated one from the Alexandria database"}, "ground_state": {"method": "r²SCAN+U", "program": "dft", "energy_above_hull_meV_per_atom": 0, "magnetic_order": "antiferromagnetic"}, "notes_on_the_results": {"notes": ["Where the gap without exact exchange is narrow or closed, as it is here, HSE06's electronic permittivity can be far off. In our test on PbS, as HSE06 relaxed it, it was 24% too low.", "The remaining notes are on the crystal's structure and ground state.", "In its magnetic order, a distortion strains the crystal by up to 0.2%, which is averaged out in the structure that is given."]}, "run_times": {"this_property": ["HSE06 single point (20 atoms, 36 k-points, spin-polarised): 4.8 min on 16 vCPUs (AMD EPYC).", "HSE06 DFPT permittivity and Born charges with their ground state (20 atoms, 36 k-points, 384-point k-mesh for the field's response in a reduced basis, 2×2×2 k-mesh for the exact exchange in that response, spin-polarised): 40 min on 32 vCPUs (AMD EPYC).", "Together these used 23 vCPU-hours."]}}